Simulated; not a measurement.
{"formula": "Zn3V2O8", "space_group": "Cmce", "property": "core-level binding energy in X-ray photoemission", "of": {"line": "Zn 2p3/2"}, "method": {"name": "HSE06 without the valence electrons' spin–orbit coupling, with a core electron taken out of one atom in a supercell of 104 atoms, and the valence electrons relaxed (ΔSCF)", "program": "dft", "known_error": "In our tests without moments, this calculation in HSE06 put 15 measured lines of elements past Ti too low by 0.4 to 2.8 eV, so only differences between one element's crystals should be set against measurements."}, "notes": ["The hole leaves the supercell charged. The DFT code adds 0.42 eV for its periodic images, with the electrons' permittivity of 4.5 to 4.6 that it gives in r²SCAN.", "Counted from the valence band's top, an energy tells as much of that top as of the atom's charge, and a spectrum that is counted from the Fermi level would lie higher.", "The sites of Zn are numbered as the structure lists them, and a value without a site is the mean over its atoms.", "The energies are the calculation's own, with no measured line to set their scale. In the supercell, the DFT code's search for a lower state of the electrons was off. Satellites, vibrations and surfaces are left out.", "The remaining notes are on the crystal's structure and ground state.", "In our tests on thirteen oxides of pentavalent V, the gap in r²SCAN was from 13% narrower than the measured one to 30% wider, and more often wider."], "structure": {"cell": {"a": 6.052, "b": 11.54, "c": 8.243}, "sites": [["Zn", "4a", 0, 0, 0], ["Zn", "8e", 0.25, 0.1361, 0.25], ["V", "8f", 0, 0.1223, 0.6202], ["O", "8f", 0, 0.0005, 0.7547], ["O", "8f", 0, 0.2501, 0.2277], ["O", "16g", 0.2284, 0.1183, 0.5011]], "relaxed_in": "r²SCAN", "starting_structure": "a calculated one from the Materials Project"}, "values": {"binding_energy_from_the_valence_band_top_eV": 1016.12, "binding_energy_from_the_valence_band_top_by_site_eV": {"Zn1": 1016.21, "Zn2": 1016.07}, "counted_from": "the valence band's top"}, "ground_state": {"method": "r²SCAN", "program": "dft", "energy_above_hull_meV_per_atom": 0, "magnetic_order": "none"}, "notes_on_the_results": {"notes": ["The same calculation in plain r²SCAN gives a mean of 1022.20 eV. Part of that difference is the core's own, and alike in all of the element's crystals."]}, "run_times": {"this_property": ["HSE06 single point (26 atoms, 3×3×3 k-mesh): 46 s on 16 vCPUs (AMD EPYC).", "r²SCAN DFPT permittivity and Born charges with their ground state (26 atoms, 45 k-points): 1.7 min on 16 vCPUs (AMD EPYC).", "pydefect, image-charge correction: 1 s on 4 vCPUs (Intel Xeon).", "HSE06 ΔSCF core-level binding energy from a ground state and a spin-polarised core-hole run, 2 runs (104 atoms, 4 k-points): 19 to 28 min each on 32 vCPUs (AMD EPYC).", "r²SCAN single point (26 atoms, 16 k-points): 11 s on 4 vCPUs (AMD EPYC).", "r²SCAN ΔSCF core-level binding energy from a ground state and a spin-polarised core-hole run, 2 runs (104 atoms, 4 k-points): 53 to 67 s each on 16 vCPUs (AMD EPYC).", "Together these used 26 vCPU-hours."]}}